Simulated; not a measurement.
{"fragment": "CH3", "formula": "CH3", "face": "tetragonal WSi₂(112)", "about": "Part of a network of reactions for the thermal atomic layer deposition of WSi2 on itself. The slab was cut from the crystal at rev-vdW-DF2's lattice (a = 3.226, c = 7.858 Å), and is 8.4 Å thick, with its lowest 57% of atoms held and Si outermost. In rev-vdW-DF2 it had the lowest surface energy of 19 endings of 9 low-index faces that aren't polar, each in its smallest cell, at chemical potentials midway between those of the film's equilibria with its two neighbouring solids. In rev-vdW-DF2's tests of this slab with Cl, CO and an adatom, a finer k-mesh than the energies' moved an energy of adsorption by up to 0.005 eV (0.3%), a wider cell (where the site was the same) by 0.04 eV (2.4%), and more held layers by 0.09 eV (5.5%), where the percentages are of those energies' mean size. Its outer atoms shift off their symmetric places, in patterns that lie within 0.02 eV a cell of one another. The film is taken to be this form of the crystal, though it may grow in another, or be amorphous.", "method": "Plane-wave PAW DFT. rev-vdW-DF2 made the structures and vibrations, from starts that learned potentials proposed, and r²SCAN+rVV10, optB88-vdW and RPBE are single points on those structures. optB88-vdW is close kin to rev-vdW-DF2, so their agreement shows little, and RPBE has no dispersion, so it binds large fragments too weakly. A star marks what is adsorbed. Each fragment is alone in its cell on a clean face, where a film that grows is crowded and rough. Energies are electronic, with no zero-point energy unless they say so. The slab is W24Si60, with its lowest 48 atoms held, in a cell of 1.24 nm² by 25 Å, with a dipole correction. Its k-mesh is 2×2 shifted for structures and 3×3 for energies, which are extrapolated from a Gaussian smearing of 0.2 eV. Each energy had a search for lower electronic states. rev-vdW-DF2's also tested for a magnet, and the other methods have spin only where it found one. Free molecules and solids were relaxed in rev-vdW-DF2 too, in cells and meshes of their own, and each method has one cutoff for them and the slab. Atoms count as bonded within 1.22 times the sum of their covalent radii plus 0.1 Å, and hollows of different stacking aren't told apart. Wavenumbers are with the slab held still, so by the reduced mass the stretch of a bond to one of its atoms is too low, by up to about half where that atom is much the lighter.", "search": "The learned potential PET-MAD relaxed 32 starts, which were made by docking it at random sites. It then tried 16 changes to the lowest. Another learned potential relaxed 96 more starts. DFT relaxed 2 of the proposed structures.", "known_errors": ["Against 9 binding energies of H, O and small molecules on Ru, Rh and Ir, derived from measurements, the mean absolute error was 0.33 eV (29% of the mean size) in rev-vdW-DF2, 0.49 (43%) in r²SCAN+rVV10, 0.33 (29%) in optB88-vdW and 0.29 (25%) in RPBE. In rev-vdW-DF2, all of them were too strong. RPBE's error is mostly that of NH₃ and two alkanes, which it binds too weakly or not at all. In rev-vdW-DF2, 7 differences between them of over 0.2 eV (0.61 on average) were 25% off, and 100% had the right sign. So rev-vdW-DF2 missed our pass mark (0.2 eV and 25%, with differences under 50% off and 85% right in sign). Trends between faces are barely tested. No measured case had a halogen, a precursor or a large ligand, or was on Mo or a compound.", "A random 75 early fragments were searched again, about three times as hard and from another seed. In rev-vdW-DF2 that found a state over 0.1 eV lower (3% of a mean formation energy) in 6 of them, by at most 0.8 eV. The larger ones among them had had about 50 to 65 starts on PET-MAD, where later ones have 112."], "adsorption_energy_eV": {"reaction": "CH3(g) → CH3*", "unpaired_electrons_in_the_gas": 1, "rev-vdW-DF2": -2.9, "r²SCAN+rVV10": -2.87, "optB88-vdW": -2.87, "RPBE": -2.54, "range": "0.36 eV, 13% of their mean size (0.03 eV without RPBE)", "signs": "agree"}, "formation_energy_eV": {"reaction": "CH4(g) → CH3* + 0.5 H2(g)", "rev-vdW-DF2": -0.44, "r²SCAN+rVV10": -0.52, "optB88-vdW": -0.46, "RPBE": -0.17, "range": "0.35 eV, 88% of their mean size (0.08 eV without RPBE)", "signs": "agree"}, "desorption": {"about": "Whole, by detailed balance with an ideal gas, assuming that every collision sticks with no barrier, on 15 sites a nm². It may react sooner. The adsorbate's atoms vibrate harmonically on a rigid slab, with imaginary modes and those under 50 cm⁻¹ raised to that, which understates the entropy of what is loosely bound.", "°C": [200, 300, 400], "rev-vdW-DF2_zero_point_change_on_adsorbing_eV": 0.16, "free_energy_of_adsorption_at_10_Pa_eV": {"rev-vdW-DF2": [-1.66, -1.42, -1.19], "r²SCAN+rVV10": [-1.63, -1.39, -1.16], "optB88-vdW": [-1.63, -1.4, -1.17], "RPBE": [-1.3, -1.06, -0.83]}, "log10_rate_constant_per_s": {"rev-vdW-DF2": [-13.3, -8.2, -4.7], "r²SCAN+rVV10": [-13.0, -8.0, -4.4], "optB88-vdW": [-13.1, -8.0, -4.5], "RPBE": [-9.5, -5.1, -2.0], "range": [3.8, 3.1, 2.7], "range_without_RPBE": [0.3, 0.2, 0.3]}}, "in_rev-vdW-DF2": {"bonded": "C to 1 Si", "bonds_to_the_slab_Å": {"C1–Si(s)": [1.9]}, "own_bonds_Å": {"C1–H2": 1.1, "C1–H3": 1.1, "C1–H4": 1.1}, "bader_charge_e": -0.63, "bader_charges_e": {"C1": -0.69, "H2": 0.02, "H3": 0.02, "H4": 0.02}, "work_function_eV": {"clean": 4.63, "with_it": 4.46}, "largest_move_of_a_slab_atom_Å": 0.13, "wavenumbers_cm-1": "111 119 141 526 723 744 1207 1392 1394 2931 3011 3027", "structure_Å": "C1 0.00 0.00 2.02; H2 -0.34 0.99 2.35; H3 1.02 -0.16 2.41; H4 -0.67 -0.77 2.43; Si(s) 0.05 -0.05 0.13"}, "run_times": ["a search for a fragment's poses with the learned potential PET-MAD (88 atoms): 124 s on 16 vCPUs (AMD EPYC).", "relaxations with a learned potential, and not DFT (88 atoms): 12 s on one shared H100.", "rev-vdW-DF2 relaxation of a slab, 3 runs (84 to 88 atoms): 26 to 150 s each on 16 vCPUs (AMD EPYC).", "rev-vdW-DF2 single point on a slab, with a search for lower electronic states, 3 runs (84 to 88 atoms): 16 to 261 s each on 16 vCPUs (AMD EPYC).", "r²SCAN+rVV10 single point on a slab, with a search for lower electronic states, 2 runs (84 to 88 atoms): 82 to 182 s each on 16 vCPUs (AMD EPYC).", "optB88-vdW single point on a slab, with a search for lower electronic states, 2 runs (84 to 88 atoms): 29 to 59 s each on 16 vCPUs (AMD EPYC).", "RPBE single point on a slab, with a search for lower electronic states, 2 runs (84 to 88 atoms): 19 to 52 s each on 16 vCPUs (AMD EPYC).", "rev-vdW-DF2 force constants of an adsorbate by finite differences in the DFT code (88 atoms): 415 s on 16 vCPUs (AMD EPYC)."]}